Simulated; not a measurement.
{"formula": "CsRbCdCl4", "space_group": "I4mm", "property": "electric field gradients and quadrupole couplings", "method": {"name": "r²SCAN+rVV10", "program": "dft", "known_error": "In our tests on 74 crystals, 83 quadrupole couplings of various elements lay typically 10% from the measured ones, and within 25% four times in five, though small ones can be far off."}, "notes": ["The gradients are for atoms at rest. Vzz is the tensor's principal value of largest size. A coupling is the size of eQVzz/h, for the isotope's tabulated quadrupole moment Q (Stone, IAEA, INDC(NDS)-0833, 2021). A site's number counts its element's sites in the structure's order.", "The remaining notes are on the crystal's structure and ground state.", "The gap of a halide in r²SCAN+rVV10 is typically 25 to 35% too narrow, by our tests."], "values": {"sites": {"Cs": {"Vzz_1e21_V_per_m2": -2.23, "asymmetry": 0.0, "isotope": "133Cs", "quadrupole_coupling_size_MHz": 0.185, "highest_NQR_line_MHz": 0.04}, "Rb": {"Vzz_1e21_V_per_m2": -0.76, "asymmetry": 0.0, "isotope": "87Rb", "quadrupole_coupling_size_MHz": 2.44, "highest_NQR_line_MHz": 1.22}, "Cd": {"Vzz_1e21_V_per_m2": -3.63, "asymmetry": 0.0}, "Cl1": {"Vzz_1e21_V_per_m2": 7.65, "asymmetry": 0.0, "Vzz_axis": "along c (towards a neighbouring Cd)", "isotope": "35Cl", "quadrupole_coupling_size_MHz": 15.1, "highest_NQR_line_MHz": 7.55}, "Cl2": {"Vzz_1e21_V_per_m2": 6.5, "asymmetry": 0.0, "Vzz_axis": "along c (towards a neighbouring Cd)", "isotope": "35Cl", "quadrupole_coupling_size_MHz": 12.8, "highest_NQR_line_MHz": 6.42}, "Cl3": {"Vzz_1e21_V_per_m2": 10.8, "asymmetry": 0.11, "Vzz_axis": "at right angles to c (towards a neighbouring Cd)", "isotope": "35Cl", "quadrupole_coupling_size_MHz": 21.3, "highest_NQR_line_MHz": 10.7}}}, "structure": {"cell": {"a": 5.2, "c": 16.507}, "sites": [["Cs", "2a", 0, 0, 0], ["Rb", "2a", 0, 0, 0.2811], ["Cd", "2a", 0, 0, 0.6405], ["Cl", "2a", 0, 0, 0.4825], ["Cl", "2a", 0, 0, 0.798], ["Cl", "4b", 0, 0.5, 0.1452]], "relaxed_in": "r²SCAN+rVV10", "starting_structure": "a calculated one from the Alexandria database"}, "ground_state": {"method": "r²SCAN+rVV10", "program": "dft", "energy_above_hull_meV_per_atom": 14, "magnetic_order": "none"}, "notes_on_the_results": {"notes": ["By Löwdin's projections, Cl1's p orbital along the axis of Vzz holds 1.84 electrons, and the two across it 1.89 each on average; Cl2's p orbital along the axis of Vzz holds 1.81 electrons, and the two across it 1.94 each on average; Cl3's p orbital along the axis of Vzz holds 1.82 electrons, and the two across it 1.92 each on average. These counts move charge from anions to cations, so they compare only between sites with like neighbours, and to about 0.03 electron. In our tests an imbalance of under 0.2 electron followed the gradient poorly."]}, "run_times": {"this_property": ["r²SCAN+rVV10 single point with electric field gradients (7 atoms, 200 k-points): 23 s on 4 vCPUs (Intel Xeon).", "r²SCAN+rVV10 single point (7 atoms, 200 k-points): 11 s on 4 vCPUs (AMD EPYC).", "Together these used 2.3 vCPU-minutes."]}}